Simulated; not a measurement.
{"formula": "MgCr2SnSe6", "space_group": "R3", "property": "phonon spectrum", "method": {"name": "harmonic phonons by finite displacements in r²SCAN", "program": "The DFT code for the forces and phonopy 4.13 for the interpolation, with our own scripts for the force constants and sums", "known_error": "In our tests of r²SCAN on magnetic insulators, mostly with a U, the highest optical frequency at Γ, without any longitudinal shift, was typically 1% from the measured one and at worst 35% (17 crystals), and the entropy, which lacks the spins' part, up to 22% too low (4)."}, "notes": ["The force constants are from frozen waves at 4 distinct wavevectors, on a superlattice that is at least 13 Å across.", "The LO–TO splitting is from Born charges and ε∞ found by perturbation theory with PBEsol+U, on the crystal as relaxed in PBEsol+U, with a U of 2.8 eV on Cr, so the longitudinal modes and the highest frequency are less sure than the rest.", "The optical frequencies at Γ are without the shift of the longitudinal modes.", "The sums over the modes are given whether or not the crystal survives to each temperature, and leave out anharmonicity, thermal expansion and the spins' part.", "An instability between the calculated wavevectors could be missed, as could a weak one to a uniform strain.", "The Debye temperature is that of a Debye spectrum with the same mean frequency, and can lie far from the usual one, which rests on the sound waves.", "The dispersion's lines are in the reciprocal axes of the conventional cell, and run from Γ up to the wave that doubles the primitive cell. A point with * is interpolated, which is least sure for the lowest branches, and can make a real mode imaginary. At ζ = 0 the longitudinal modes have their shift for that direction.", "Wavevectors q are in the reciprocal axes of the conventional cell.", "The values leave out spin–orbit coupling.", "The remaining notes are on the crystal's structure and ground state.", "With spin–orbit coupling a gap in r²SCAN is usually too narrow, so it needn't be nearer the real one than the gap without.", "r²SCAN can choose the wrong magnetic order, or give one to a crystal that really has none."], "caution": "The crystal's structure or ground state is in some doubt; see the notes after the results.", "structure": {"cell": {"a": 6.59, "c": 17.684}, "sites": [["Mg", "3a", 0, 0, 0], ["Cr", "3a", 0, 0, 0.2018], ["Cr", "3a", 0, 0, 0.7013], ["Sn", "3a", 0, 0, 0.5048], ["Se", "9b", 0.0403, 0.3481, 0.2746], ["Se", "9b", 0.0426, 0.6879, 0.7731]], "relaxed_in": "r²SCAN", "starting_structure": "a calculated one from the Alexandria database"}, "values": {"has_imaginary_modes": false, "highest_frequency_cm-1": 275, "optical_frequencies_at_gamma_cm-1": [91, 100, 100, 107, 107, 111, 131, 138, 138, 153, 153, 163, 163, 173, 186, 195, 199, 199, 220, 221, 223, 223, 246, 246, 249, 268, 268], "highest_longitudinal_frequency_at_gamma_cm-1": 275, "frequencies_at_zone_boundary_cm-1": {"q = (0, 1/2, 1)": [56, 69, 78, 80, 91, 93, 101, 108, 111, 121, 128, 140, 150, 154, 161, 169, 177, 182, 190, 199, 205, 218, 220, 226, 231, 243, 250, 254, 265, 269], "q = (1/2, 0, 1/2)": [60, 65, 72, 82, 88, 94, 111, 114, 125, 130, 136, 143, 144, 151, 151, 162, 165, 172, 192, 200, 203, 221, 226, 230, 239, 240, 246, 252, 265, 275], "q = (0, 0, 3/2)": [62, 62, 77, 77, 83, 90, 118, 121, 121, 130, 139, 139, 147, 147, 162, 162, 164, 173, 195, 200, 200, 218, 235, 235, 239, 239, 250, 255, 263, 263]}, "dispersion_cm-1": {"(ζ, 0, 0)": {"ζ = 0": [0, 0, 0, 91, 100, 102, 107, 109, 111, 131, 138, 139, 153, 154, 163, 163, 173, 185, 195, 199, 200, 220, 221, 223, 226, 246, 247, 249, 268, 275], "ζ = 3/4*": [56, 59, 74, 86, 90, 94, 105, 115, 121, 125, 138, 140, 145, 150, 155, 162, 171, 180, 191, 198, 204, 220, 229, 236, 239, 242, 244, 251, 264, 269], "ζ = 3/2": [56, 69, 78, 80, 91, 93, 101, 108, 111, 121, 128, 140, 150, 154, 161, 169, 177, 182, 190, 199, 205, 218, 220, 226, 231, 243, 250, 254, 265, 269]}, "(ζ, ζ, 0)": {"ζ = 0": [0, 0, 0, 91, 100, 102, 107, 109, 111, 131, 138, 139, 153, 154, 163, 163, 173, 185, 195, 199, 200, 220, 221, 223, 226, 246, 247, 249, 268, 275], "ζ = 1/3*": [63, 69, 72, 80, 88, 93, 103, 109, 121, 127, 136, 141, 146, 148, 161, 166, 171, 178, 188, 201, 204, 220, 222, 228, 234, 242, 249, 253, 266, 272], "ζ = 1/2": [56, 69, 78, 80, 91, 93, 101, 108, 111, 121, 128, 140, 150, 154, 161, 169, 177, 182, 190, 199, 205, 218, 220, 226, 231, 243, 250, 254, 265, 269]}, "(0, 0, ζ)": {"ζ = 0": [0, 0, 0, 93, 100, 100, 107, 107, 113, 131, 138, 138, 153, 153, 163, 163, 174, 186, 197, 199, 199, 220, 223, 223, 234, 246, 246, 249, 268, 268], "ζ = 3/4*": [37, 38, 61, 91, 91, 95, 105, 110, 112, 135, 140, 142, 151, 153, 161, 162, 167, 187, 191, 196, 203, 220, 224, 228, 241, 244, 244, 254, 266, 266], "ζ = 3/2": [62, 62, 77, 77, 83, 90, 118, 121, 121, 130, 139, 139, 147, 147, 162, 162, 164, 173, 195, 200, 200, 218, 235, 235, 239, 239, 250, 255, 263, 263]}}, "density_of_states": {"bin_width_cm-1": 20, "percent_of_modes": [0, 1, 3, 7, 10, 9, 8, 12, 9, 6, 7, 11, 10, 7]}, "mean_frequency_cm-1": 165, "mean_frequency_by_element_cm-1": {"Mg": 224, "Cr": 203, "Sn": 129, "Se": 148}, "debye_temperature_of_the_mean_frequency_K": 316, "widest_gap_cm-1": 11, "branch_groups": [{"branches": 21, "range_cm-1": [0, 206], "kinetic_energy_percent": {"Se": 74, "Sn": 13}}, {"branches": 7, "range_cm-1": [217, 255], "kinetic_energy_percent": {"Cr": 56, "Se": 29, "Mg": 13}}, {"branches": 2, "range_cm-1": [263, 275], "kinetic_energy_percent": {"Mg": 68, "Se": 22}}], "zero_point_energy_meV_per_atom": 30.6, "vibrational_free_energy_meV_per_atom": {"50 K": 30, "100 K": 26, "200 K": 7, "298 K": -23, "600 K": -157, "1000 K": -395}, "vibrational_entropy_J_per_K_mol_atoms": {"50 K": 3.3, "100 K": 11.2, "200 K": 24.6, "298 K": 33.7, "600 K": 50.6, "1000 K": 63.2}, "isochoric_heat_capacity_J_per_K_mol_atoms": {"50 K": 7.1, "100 K": 15.9, "200 K": 21.9, "298 K": 23.5, "600 K": 24.6, "1000 K": 24.8}, "isochoric_specific_heat_at_298_K_J_per_g_K": 0.326, "mean_on_site_force_constant_N_per_m": {"Mg": 77, "Cr": 137, "Sn": 141, "Se": 115}, "rms_displacement_along_one_axis_at_298_K_Å": {"Mg": 0.108, "Cr": 0.082, "Sn": 0.089, "Se": 0.088}, "rms_displacement_along_one_axis_at_0_K_Å": {"Mg": 0.06, "Cr": 0.043, "Sn": 0.038, "Se": 0.041}, "rms_displacement_by_axis_at_298_K_Å": {"Mg": {"c": 0.117, "perpendicular to c": 0.103}, "Cr": {"c": 0.086, "perpendicular to c": 0.08}, "Sn": {"c": 0.093, "perpendicular to c": 0.087}, "Se": {"c": 0.093, "perpendicular to c": 0.085}}}, "ground_state": {"method": "r²SCAN", "program": "dft", "energy_above_hull_meV_per_atom": 82, "magnetic_order": "ferromagnetic"}, "notes_on_the_results": {"notes": ["The zone's boundary is listed only where a wave doubles the cell. The softest mode there has 62% of its kinetic energy on Se and 26% on Sn. Sn moves furthest.", "The forces are those of its calculated ferromagnetic order at 0 K.", "The remaining notes are on the crystal's structure and ground state.", "Without a U, the gap in r²SCAN of a compound with moments on an open d shell can be several times too narrow."]}, "run_times": {"this_property": ["r²SCAN single point, 93 runs (spin-polarised): from 25 s (10 atoms, 288 k-points) to 3.9 min (20 atoms, 144 k-points) on 16 vCPUs, summing to 3.4 h.", "PBEsol+U single point, 13 runs (10 atoms, spin-polarised): from 8 s (3×3×3 k-mesh, light settings) to 46 s (50 k-points) on 4 vCPUs (Intel Xeon), summing to 5.2 min.", "PBEsol+U search for the lowest filling of the orbitals, 2 runs (10 atoms, 16 k-points, spin-polarised, light settings): 7 to 18 s each on 4 vCPUs (Intel Xeon).", "PBEsol+U relaxation (10 atoms, 98 k-points, spin-polarised, 5 steps): 17 s on 16 vCPUs (Intel Xeon).", "PBEsol+U single point with band energies (10 atoms, 6×6×6 k-mesh, bands at 92 k-points, spin-polarised): 10 s on 16 vCPUs (AMD EPYC).", "PBEsol+U single point with band energies (10 atoms, 6×6×6 k-mesh, bands at 11 k-points, spin-polarised): 48 s on 4 vCPUs (Intel Xeon).", "PBEsol+U DFPT permittivity and Born charges with their ground state (10 atoms, 6×6×6 k-mesh, further k-points of its own for the field's response, spin-polarised): 1.7 min on 16 vCPUs (AMD EPYC).", "phonopy, phonon spectrum and thermal properties from given force constants (10 atoms): 4 s on 4 vCPUs (AMD EPYC).", "phonopy, phonon density of states from given force constants (10 atoms): 3 s on 4 vCPUs (AMD EPYC).", "phonopy, phonon dispersion from given force constants (10 atoms): 1 s on 4 vCPUs (AMD EPYC).", "Together these used 56 vCPU-hours."]}}